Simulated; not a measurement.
{"formula": "Tl3TaSe4", "space_group": "I-43m", "property": "effective masses", "method": {"name": "r²SCAN+rVV10 without spin–orbit coupling or phonons, as the bare bands' conductivity masses, averaged over each edge's carriers at 300 K", "program": "The DFT code and BoltzTraP2 26.3.1", "known_error": "Without spin–orbit coupling, masses in compounds of Tl, Pb, Bi, Po or At can be far off, and in our tests on two lead chalcogenides were about four times the measured ones or more."}, "notes": ["The distance to the next band is the least at one k-point, among the states within 0.1 eV of the edge.", "Spin–orbit coupling on its heavy atoms can change the masses markedly.", "The remaining notes are on the crystal's structure and ground state.", "The gap in r²SCAN+rVV10 is typically 20 to 30% too narrow, by our tests.", "With spin–orbit coupling a gap in r²SCAN+rVV10 is usually too narrow, so it needn't be nearer the real one than the gap without."], "caution": "Some of these results are doubtful; see the notes after them.", "structure": {"cell": {"a": 7.873}, "sites": [["Tl", "6b", 0, 0.5, 0.5], ["Ta", "2a", 0, 0, 0], ["Se", "8c", 0.176, 0.176, 0.176]], "relaxed_in": "r²SCAN+rVV10", "starting_structure": "a calculated one from the Materials Project"}, "values": {"electron_mass_mₑ": 0.79, "electron_density_of_states_mass_mₑ": 2.7, "effective_density_of_conduction_states_at_300_K_per_cm3": 1.1e+20, "conduction_bottom_at": "N", "distance_to_the_next_conduction_band_eV": 0.08, "hole_mass_mₑ": 0.83, "hole_density_of_states_mass_mₑ": 3.4, "effective_density_of_valence_states_at_300_K_per_cm3": 1.6e+20, "valence_top_at": "N", "distance_to_the_next_valence_band_eV": 0.21}, "ground_state": {"method": "r²SCAN+rVV10", "program": "dft", "energy_above_hull_meV_per_atom": 0, "magnetic_order": "none"}, "notes_on_the_results": {"notes": ["With spin–orbit coupling the conduction bottom is at H, so the electrons' masses may differ from these."]}, "run_times": {"this_property": ["r²SCAN+rVV10 single point with band energies, 2 runs (8 atoms, 32 k-points): 9 s (bands at 16 k-points) and 17 s (bands at 74 k-points) on 4 vCPUs (AMD EPYC).", "r²SCAN+rVV10 single point with band energies, 4 runs (8 atoms, 32 k-points): from 13 s (bands at 244 k-points) to 19 s (bands at 320 k-points) on 16 vCPUs (AMD EPYC), summing to 67 s.", "BoltzTraP2, band interpolation and Boltzmann transport (8 atoms, 8 bands, 567 irreducible k-points): 11 s on 4 vCPUs (AMD EPYC).", "Together these used 20 vCPU-minutes."]}}